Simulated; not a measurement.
{"series": "Core levels after adsorption of Ru(acac)3 on the metals, nitrides and oxides that meet in selective deposition", "what_changes": "the surface", "about": "These values are gathered from the members' own records, and the series may have further members that aren't given here. A pair of members is compared in the methods that have both. The methods disagree on it if two put it in opposite orders, each by more than any stated margin, and it's otherwise too close to tell if one is within that margin. Signs are counted likewise. A percentage is null where the mean size is within the margin. Agreement between methods doesn't show that they're right.", "quantities": [{"quantity": "Ru 3d5/2 binding energy from the Fermi level, in eV", "methods_and_checks": ["Plane-wave PAW DFT in VASP 6.6.1, as the difference of total energies with and without a core hole, corrected on a surface for the hole's periodic images. Each functional takes the same structure, which r²SCAN+rVV10 in our DFT code relaxed, mostly from a learned potential's proposal. Each element's binding energies are tied to one measured line, so the functionals' agreement on their size shows little, and it's their changes between members that test them. The runs have a frozen core, and on our test molecules r²SCAN's 2p shifts of Al, Si, P and S were on average 6 to 7% larger than all-electron PySCF's, by up to 0.6 eV, and some metals' were off by as large a share or more. A small shift whose initial- and final-state parts nearly cancel can be off by a larger one. A member with unlike atoms of an element gives the sort that its note names. Unless the quantity names an element, that atom can be of another element from one member to the next, as the one that binds comes first. Outside metals each face has its own zero, its vacuum level, so a change of binding energy between faces includes that of their potentials, and spectra wouldn't show it as it stands. Members can differ in their site and coverage, and their own records have the known errors."], "members": [{"member": "bare Ru(0001)", "note": "3d5/2 of Ru in Ru(acac)3, bonded to 5 O, and to 2 Ru of the surface; its own record has a doubt; its sort is unchecked against measurements", "r²SCAN": 280.62, "RPBE": 280.52, "PBEsol": 280.54}, {"member": "bare Mo(110)", "note": "3d5/2 of Ru in Ru(acac)3, bonded to 5 O, and to 2 Mo of the surface; its own record has a doubt; its sort is unchecked against measurements", "r²SCAN": 280.33, "RPBE": 280.22, "PBEsol": 280.23}], "agreement": {"margin": 0.1, "all methods": {"on_each_member's_sign": {"agree": 2, "disagree": 0}, "on_each_pair's_order": {"agree": 1, "disagree": 0}}, "RPBE against r²SCAN": {"on_each_member's_sign": {"agree": 2, "disagree": 0}, "on_each_pair's_order": {"agree": 1, "disagree": 0}, "mean_difference": -0.105, "mean_absolute_difference_as_percent_of_the_mean_size": 0.0, "mean_absolute_difference_in_changes_between_members_as_percent_of_their_mean_size": 3.4}, "PBEsol against r²SCAN": {"on_each_member's_sign": {"agree": 2, "disagree": 0}, "on_each_pair's_order": {"agree": 1, "disagree": 0}, "mean_difference": -0.09, "mean_absolute_difference_as_percent_of_the_mean_size": 0.0, "mean_absolute_difference_in_changes_between_members_as_percent_of_their_mean_size": 6.9}}}, {"quantity": "O 1s binding energy from the Fermi level, in eV", "methods_and_checks": ["Plane-wave PAW DFT in VASP 6.6.1, as the difference of total energies with and without a core hole, corrected on a surface for the hole's periodic images. Each functional takes the same structure, which r²SCAN+rVV10 in our DFT code relaxed, mostly from a learned potential's proposal. Each element's binding energies are tied to one measured line, so the functionals' agreement on their size shows little, and it's their changes between members that test them. The runs have a frozen core, and on our test molecules r²SCAN's 2p shifts of Al, Si, P and S were on average 6 to 7% larger than all-electron PySCF's, by up to 0.6 eV, and some metals' were off by as large a share or more. A small shift whose initial- and final-state parts nearly cancel can be off by a larger one. A member with unlike atoms of an element gives the sort that its note names. Unless the quantity names an element, that atom can be of another element from one member to the next, as the one that binds comes first. Outside metals each face has its own zero, its vacuum level, so a change of binding energy between faces includes that of their potentials, and spectra wouldn't show it as it stands. Members can differ in their site and coverage, and their own records have the known errors."], "members": [{"member": "bare Ru(0001)", "note": "1s of O in Ru(acac)3, bonded to C and Ru, and to Ru of the surface; the mean of 1 at 531.17 and 2 at 531.95 in r²SCAN; its own record has a doubt; its sort is unchecked against measurements", "r²SCAN": 531.69, "RPBE": 531.69, "PBEsol": 531.88}, {"member": "bare Mo(110)", "note": "1s of O in Ru(acac)3, bonded to C, and to 3 Mo of the surface; its own record has a doubt; its sort is unchecked against measurements", "r²SCAN": 532.02, "RPBE": 532.06, "PBEsol": 532.28}], "agreement": {"margin": 0.1, "all methods": {"on_each_member's_sign": {"agree": 2, "disagree": 0}, "on_each_pair's_order": {"agree": 1, "disagree": 0}}, "RPBE against r²SCAN": {"on_each_member's_sign": {"agree": 2, "disagree": 0}, "on_each_pair's_order": {"agree": 1, "disagree": 0}, "mean_difference": 0.02, "mean_absolute_difference_as_percent_of_the_mean_size": 0.0, "mean_absolute_difference_in_changes_between_members_as_percent_of_their_mean_size": 12.1}, "PBEsol against r²SCAN": {"on_each_member's_sign": {"agree": 2, "disagree": 0}, "on_each_pair's_order": {"agree": 1, "disagree": 0}, "mean_difference": 0.225, "mean_absolute_difference_as_percent_of_the_mean_size": 0.0, "mean_absolute_difference_in_changes_between_members_as_percent_of_their_mean_size": 21.2}}}, {"quantity": "C 1s binding energy from the Fermi level, in eV", "methods_and_checks": ["Plane-wave PAW DFT in VASP 6.6.1, as the difference of total energies with and without a core hole, corrected on a surface for the hole's periodic images. Each functional takes the same structure, which r²SCAN+rVV10 in our DFT code relaxed, mostly from a learned potential's proposal. Each element's binding energies are tied to one measured line, so the functionals' agreement on their size shows little, and it's their changes between members that test them. The runs have a frozen core, and on our test molecules r²SCAN's 2p shifts of Al, Si, P and S were on average 6 to 7% larger than all-electron PySCF's, by up to 0.6 eV, and some metals' were off by as large a share or more. A small shift whose initial- and final-state parts nearly cancel can be off by a larger one. A member with unlike atoms of an element gives the sort that its note names. Unless the quantity names an element, that atom can be of another element from one member to the next, as the one that binds comes first. Outside metals each face has its own zero, its vacuum level, so a change of binding energy between faces includes that of their potentials, and spectra wouldn't show it as it stands. Members can differ in their site and coverage, and their own records have the known errors."], "members": [{"member": "bare Ru(0001)", "note": "1s of C in Ru(acac)3, bonded to O and 2 C, and to Ru of the surface; the mean of 2 at 285.20 and 1 at 285.98 in r²SCAN; its own record has a doubt; its sort is unchecked against measurements", "r²SCAN": 285.46, "RPBE": 285.45, "PBEsol": 285.62}, {"member": "bare Mo(110)", "note": "1s of C in Ru(acac)3, bonded to O and 2 C, and to Mo of the surface; the mean of 2 at 285.21 and 2 at 285.43 in r²SCAN; its own record has a doubt; its sort is unchecked against measurements", "r²SCAN": 285.32, "RPBE": 285.34, "PBEsol": 285.5}], "agreement": {"margin": 0.1, "all methods": {"on_each_member's_sign": {"agree": 2, "disagree": 0}, "on_each_pair's_order": {"agree": 1, "disagree": 0}}, "RPBE against r²SCAN": {"on_each_member's_sign": {"agree": 2, "disagree": 0}, "on_each_pair's_order": {"agree": 1, "disagree": 0}, "mean_difference": 0.005, "mean_absolute_difference_as_percent_of_the_mean_size": 0.0, "mean_absolute_difference_in_changes_between_members_as_percent_of_their_mean_size": 21.4}, "PBEsol against r²SCAN": {"on_each_member's_sign": {"agree": 2, "disagree": 0}, "on_each_pair's_order": {"agree": 1, "disagree": 0}, "mean_difference": 0.17, "mean_absolute_difference_as_percent_of_the_mean_size": 0.1, "mean_absolute_difference_in_changes_between_members_as_percent_of_their_mean_size": 14.3}}}, {"quantity": "shift from the substrate's own line, of a surface atom that the species has changed, in eV", "methods_and_checks": ["Plane-wave PAW DFT in VASP 6.6.1, as the difference of total energies with and without a core hole, corrected on a surface for the hole's periodic images. Each functional takes the same structure, which r²SCAN+rVV10 in our DFT code relaxed, mostly from a learned potential's proposal. Each element's binding energies are tied to one measured line, so the functionals' agreement on their size shows little, and it's their changes between members that test them. The runs have a frozen core, and on our test molecules r²SCAN's 2p shifts of Al, Si, P and S were on average 6 to 7% larger than all-electron PySCF's, by up to 0.6 eV, and some metals' were off by as large a share or more. A small shift whose initial- and final-state parts nearly cancel can be off by a larger one. A member with unlike atoms of an element gives the sort that its note names. Unless the quantity names an element, that atom can be of another element from one member to the next, as the one that binds comes first. Outside metals each face has its own zero, its vacuum level, so a change of binding energy between faces includes that of their potentials, and spectra wouldn't show it as it stands. Members can differ in their site and coverage, and their own records have the known errors."], "members": [{"member": "bare Ru(0001)", "note": "3d5/2 of surface Ru bonded to 9 Ru, and to O of the species; its own record has a doubt; its sort is unchecked against measurements", "r²SCAN": -0.11, "RPBE": -0.09, "PBEsol": -0.07}, {"member": "bare Mo(110)", "note": "3d5/2 of surface Mo bonded to 10 Mo, and to 2 O and Ru of the species; its own record has a doubt; its sort is unchecked against measurements", "r²SCAN": 0.21, "RPBE": 0.2, "PBEsol": 0.21}], "agreement": {"margin": 0.1, "all methods": {"on_each_member's_sign": {"agree": 1, "disagree": 0, "too_close_to_tell": 1}, "on_each_pair's_order": {"agree": 1, "disagree": 0}}, "RPBE against r²SCAN": {"on_each_member's_sign": {"agree": 1, "disagree": 0, "too_close_to_tell": 1}, "on_each_pair's_order": {"agree": 1, "disagree": 0}, "mean_difference": 0.005, "mean_absolute_difference_as_percent_of_the_mean_size": 9.4, "mean_absolute_difference_in_changes_between_members_as_percent_of_their_mean_size": 9.4}, "PBEsol against r²SCAN": {"on_each_member's_sign": {"agree": 1, "disagree": 0, "too_close_to_tell": 1}, "on_each_pair's_order": {"agree": 1, "disagree": 0}, "mean_difference": 0.02, "mean_absolute_difference_as_percent_of_the_mean_size": 12.5, "mean_absolute_difference_in_changes_between_members_as_percent_of_their_mean_size": 12.5}}}]}